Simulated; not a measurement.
{"series": "N going under Ru(0001)", "what_changes": "the coverage", "about": "These values are gathered from the members' own records, and the series may have further members that aren't given here. A pair of members is compared in the methods that have both. The methods disagree on it if two put it in opposite orders, each by more than any stated margin, and it's otherwise too close to tell if one is within that margin. Signs are counted likewise. A percentage is null where the mean size is within the margin. Agreement between methods doesn't show that they're right.", "quantities": [{"quantity": "the shallow state's energy over that on the face, in eV", "methods_and_checks": ["Plane-wave PAW DFT in VASP 6.6.1, with its usual datasets at 450 eV. rev-vdW-DF2 made the structures, from the proposals of the learned potential PET-MAD. RPBE, BEEF-vdW and r²SCAN+rVV10 are single points on those, with all lengths scaled to each one's own lattice. The face is an ideal one, in a small cell with no other defect, and energies are electronic unless they say otherwise. The shallow zone is the first 2 to 3 Å under the face, and the deep one the next as many. The values are for one atom going under, while any others stay on the face. Our check against measurements, mostly quoted ones, had only lone atoms in pure metals, with no halogen and only two on a lattice site. It added the interstitials' zero-point energies. For the deepest H's energy against the enthalpy of solution in the bulk, in 14 cases (H), rev-vdW-DF2 was off by a mean 0.11 eV (24% of their mean size), and by 21% in the changes between them, which met our mark. The first figure is 42% in RPBE, 52% in BEEF-vdW and 23% in r²SCAN+rVV10. For the face's state against the deepest, beside the enthalpy of segregation, in 15 cases (C, S, Si and H), rev-vdW-DF2 was off by a mean 0.29 eV (23% of their mean size), and by 56% in the changes between them, which missed our mark. The first figure is 25% in RPBE, 25% in BEEF-vdW and 30% in r²SCAN+rVV10. Those on a lattice site were off by 0.70 eV (50%) and 0.75 eV (79%), against measurements that we had marked beforehand as weak. For the barriers against measured ones, most of which are of diffusion in the bulk and were set beside the inner hop's, in 15 cases (C, H, N and O), rev-vdW-DF2 was off by a mean 0.24 eV (18% of their mean size), and by 34% in the changes between them, which missed our mark. The first figure is 17% in RPBE, 19% in BEEF-vdW and 19% in r²SCAN+rVV10."], "members": [{"member": "1.7 on each nm²", "rev-vdW-DF2": 2.24, "RPBE": 2.31, "BEEF-vdW": 2.2, "r²SCAN+rVV10": 2.33}, {"member": "5.2 on each nm²", "rev-vdW-DF2": 1.82, "RPBE": 1.9, "BEEF-vdW": 1.82, "r²SCAN+rVV10": 1.87}, {"member": "10.5 on each nm²", "note": "The state on the face isn't the lowest that was found. A structure with two guests bonded lies 0.41 eV lower, in rev-vdW-DF2 on the structures' mesh, and such structures weren't sought for themselves.", "rev-vdW-DF2": 0.51, "RPBE": 0.56, "BEEF-vdW": 0.48, "r²SCAN+rVV10": 0.46}], "agreement": {"margin": 0.05, "all methods": {"on_each_member's_sign": {"agree": 3, "disagree": 0}, "on_each_pair's_order": {"agree": 3, "disagree": 0}}, "RPBE against rev-vdW-DF2": {"on_each_member's_sign": {"agree": 3, "disagree": 0}, "on_each_pair's_order": {"agree": 3, "disagree": 0}, "mean_difference": 0.0667, "mean_absolute_difference_as_percent_of_the_mean_size": 4.4, "mean_absolute_difference_in_changes_between_members_as_percent_of_their_mean_size": 1.7}, "BEEF-vdW against rev-vdW-DF2": {"on_each_member's_sign": {"agree": 3, "disagree": 0}, "on_each_pair's_order": {"agree": 3, "disagree": 0}, "mean_difference": -0.0233, "mean_absolute_difference_as_percent_of_the_mean_size": 1.5, "mean_absolute_difference_in_changes_between_members_as_percent_of_their_mean_size": 2.3}, "r²SCAN+rVV10 against rev-vdW-DF2": {"on_each_member's_sign": {"agree": 3, "disagree": 0}, "on_each_pair's_order": {"agree": 3, "disagree": 0}, "mean_difference": 0.03, "mean_absolute_difference_as_percent_of_the_mean_size": 4.2, "mean_absolute_difference_in_changes_between_members_as_percent_of_their_mean_size": 8.1}}}, {"quantity": "the deep state's energy over that on the face, in eV", "methods_and_checks": ["Plane-wave PAW DFT in VASP 6.6.1, with its usual datasets at 450 eV. rev-vdW-DF2 made the structures, from the proposals of the learned potential PET-MAD. RPBE, BEEF-vdW and r²SCAN+rVV10 are single points on those, with all lengths scaled to each one's own lattice. The face is an ideal one, in a small cell with no other defect, and energies are electronic unless they say otherwise. The shallow zone is the first 2 to 3 Å under the face, and the deep one the next as many. The values are for one atom going under, while any others stay on the face. Our check against measurements, mostly quoted ones, had only lone atoms in pure metals, with no halogen and only two on a lattice site. It added the interstitials' zero-point energies. For the deepest H's energy against the enthalpy of solution in the bulk, in 14 cases (H), rev-vdW-DF2 was off by a mean 0.11 eV (24% of their mean size), and by 21% in the changes between them, which met our mark. The first figure is 42% in RPBE, 52% in BEEF-vdW and 23% in r²SCAN+rVV10. For the face's state against the deepest, beside the enthalpy of segregation, in 15 cases (C, S, Si and H), rev-vdW-DF2 was off by a mean 0.29 eV (23% of their mean size), and by 56% in the changes between them, which missed our mark. The first figure is 25% in RPBE, 25% in BEEF-vdW and 30% in r²SCAN+rVV10. Those on a lattice site were off by 0.70 eV (50%) and 0.75 eV (79%), against measurements that we had marked beforehand as weak. For the barriers against measured ones, most of which are of diffusion in the bulk and were set beside the inner hop's, in 15 cases (C, H, N and O), rev-vdW-DF2 was off by a mean 0.24 eV (18% of their mean size), and by 34% in the changes between them, which missed our mark. The first figure is 17% in RPBE, 19% in BEEF-vdW and 19% in r²SCAN+rVV10."], "members": [{"member": "1.7 on each nm²", "rev-vdW-DF2": 3.04, "RPBE": 3.14, "BEEF-vdW": 3.03, "r²SCAN+rVV10": 3.23}, {"member": "5.2 on each nm²", "rev-vdW-DF2": 2.18, "RPBE": 2.3, "BEEF-vdW": 2.22, "r²SCAN+rVV10": 2.28}, {"member": "10.5 on each nm²", "note": "The state on the face isn't the lowest that was found. A structure with two guests bonded lies 0.41 eV lower, in rev-vdW-DF2 on the structures' mesh, and such structures weren't sought for themselves.", "rev-vdW-DF2": 1.01, "RPBE": 1.11, "BEEF-vdW": 1.03, "r²SCAN+rVV10": 1.04}], "agreement": {"margin": 0.05, "all methods": {"on_each_member's_sign": {"agree": 3, "disagree": 0}, "on_each_pair's_order": {"agree": 3, "disagree": 0}}, "RPBE against rev-vdW-DF2": {"on_each_member's_sign": {"agree": 3, "disagree": 0}, "on_each_pair's_order": {"agree": 3, "disagree": 0}, "mean_difference": 0.107, "mean_absolute_difference_as_percent_of_the_mean_size": 5.1, "mean_absolute_difference_in_changes_between_members_as_percent_of_their_mean_size": 1.0}, "BEEF-vdW against rev-vdW-DF2": {"on_each_member's_sign": {"agree": 3, "disagree": 0}, "on_each_pair's_order": {"agree": 3, "disagree": 0}, "mean_difference": 0.0167, "mean_absolute_difference_as_percent_of_the_mean_size": 1.1, "mean_absolute_difference_in_changes_between_members_as_percent_of_their_mean_size": 2.5}, "r²SCAN+rVV10 against rev-vdW-DF2": {"on_each_member's_sign": {"agree": 3, "disagree": 0}, "on_each_pair's_order": {"agree": 3, "disagree": 0}, "mean_difference": 0.107, "mean_absolute_difference_as_percent_of_the_mean_size": 5.1, "mean_absolute_difference_in_changes_between_members_as_percent_of_their_mean_size": 7.9}}}, {"quantity": "the barrier from the face to the shallow state, in eV", "methods_and_checks": ["Plane-wave PAW DFT in VASP 6.6.1, with its usual datasets at 450 eV. rev-vdW-DF2 made the structures, from the proposals of the learned potential PET-MAD. RPBE, BEEF-vdW and r²SCAN+rVV10 are single points on those, with all lengths scaled to each one's own lattice. The face is an ideal one, in a small cell with no other defect, and energies are electronic unless they say otherwise. The shallow zone is the first 2 to 3 Å under the face, and the deep one the next as many. The values are for one atom going under, while any others stay on the face. Our check against measurements, mostly quoted ones, had only lone atoms in pure metals, with no halogen and only two on a lattice site. It added the interstitials' zero-point energies. For the deepest H's energy against the enthalpy of solution in the bulk, in 14 cases (H), rev-vdW-DF2 was off by a mean 0.11 eV (24% of their mean size), and by 21% in the changes between them, which met our mark. The first figure is 42% in RPBE, 52% in BEEF-vdW and 23% in r²SCAN+rVV10. For the face's state against the deepest, beside the enthalpy of segregation, in 15 cases (C, S, Si and H), rev-vdW-DF2 was off by a mean 0.29 eV (23% of their mean size), and by 56% in the changes between them, which missed our mark. The first figure is 25% in RPBE, 25% in BEEF-vdW and 30% in r²SCAN+rVV10. Those on a lattice site were off by 0.70 eV (50%) and 0.75 eV (79%), against measurements that we had marked beforehand as weak. For the barriers against measured ones, most of which are of diffusion in the bulk and were set beside the inner hop's, in 15 cases (C, H, N and O), rev-vdW-DF2 was off by a mean 0.24 eV (18% of their mean size), and by 34% in the changes between them, which missed our mark. The first figure is 17% in RPBE, 19% in BEEF-vdW and 19% in r²SCAN+rVV10."], "members": [{"member": "1.7 on each nm²", "rev-vdW-DF2": 2.77, "RPBE": 2.84, "BEEF-vdW": 2.7, "r²SCAN+rVV10": 2.9}, {"member": "5.2 on each nm²", "rev-vdW-DF2": 2.73, "RPBE": 2.81, "BEEF-vdW": 2.71, "r²SCAN+rVV10": 2.84}, {"member": "10.5 on each nm²", "note": "The state on the face isn't the lowest that was found. A structure with two guests bonded lies 0.41 eV lower, in rev-vdW-DF2 on the structures' mesh, and such structures weren't sought for themselves.", "rev-vdW-DF2": 1.89, "RPBE": 1.75, "BEEF-vdW": 1.72, "r²SCAN+rVV10": 1.87}], "agreement": {"margin": 0.05, "all methods": {"on_each_member's_sign": {"agree": 3, "disagree": 0}, "on_each_pair's_order": {"agree": 2, "disagree": 0, "too_close_to_tell": 1}}, "RPBE against rev-vdW-DF2": {"on_each_member's_sign": {"agree": 3, "disagree": 0}, "on_each_pair's_order": {"agree": 2, "disagree": 0, "too_close_to_tell": 1}, "mean_difference": 0.00333, "mean_absolute_difference_as_percent_of_the_mean_size": 3.9, "mean_absolute_difference_in_changes_between_members_as_percent_of_their_mean_size": 25.0}, "BEEF-vdW against rev-vdW-DF2": {"on_each_member's_sign": {"agree": 3, "disagree": 0}, "on_each_pair's_order": {"agree": 2, "disagree": 0, "too_close_to_tell": 1}, "mean_difference": -0.0867, "mean_absolute_difference_as_percent_of_the_mean_size": 3.5, "mean_absolute_difference_in_changes_between_members_as_percent_of_their_mean_size": 17.0}, "r²SCAN+rVV10 against rev-vdW-DF2": {"on_each_member's_sign": {"agree": 3, "disagree": 0}, "on_each_pair's_order": {"agree": 2, "disagree": 0, "too_close_to_tell": 1}, "mean_difference": 0.0733, "mean_absolute_difference_as_percent_of_the_mean_size": 3.5, "mean_absolute_difference_in_changes_between_members_as_percent_of_their_mean_size": 17.0}}}, {"quantity": "the barrier from the shallow state to the deep state, in eV", "methods_and_checks": ["Plane-wave PAW DFT in VASP 6.6.1, with its usual datasets at 450 eV. rev-vdW-DF2 made the structures, from the proposals of the learned potential PET-MAD. RPBE, BEEF-vdW and r²SCAN+rVV10 are single points on those, with all lengths scaled to each one's own lattice. The face is an ideal one, in a small cell with no other defect, and energies are electronic unless they say otherwise. The shallow zone is the first 2 to 3 Å under the face, and the deep one the next as many. The values are for one atom going under, while any others stay on the face. Our check against measurements, mostly quoted ones, had only lone atoms in pure metals, with no halogen and only two on a lattice site. It added the interstitials' zero-point energies. For the deepest H's energy against the enthalpy of solution in the bulk, in 14 cases (H), rev-vdW-DF2 was off by a mean 0.11 eV (24% of their mean size), and by 21% in the changes between them, which met our mark. The first figure is 42% in RPBE, 52% in BEEF-vdW and 23% in r²SCAN+rVV10. For the face's state against the deepest, beside the enthalpy of segregation, in 15 cases (C, S, Si and H), rev-vdW-DF2 was off by a mean 0.29 eV (23% of their mean size), and by 56% in the changes between them, which missed our mark. The first figure is 25% in RPBE, 25% in BEEF-vdW and 30% in r²SCAN+rVV10. Those on a lattice site were off by 0.70 eV (50%) and 0.75 eV (79%), against measurements that we had marked beforehand as weak. For the barriers against measured ones, most of which are of diffusion in the bulk and were set beside the inner hop's, in 15 cases (C, H, N and O), rev-vdW-DF2 was off by a mean 0.24 eV (18% of their mean size), and by 34% in the changes between them, which missed our mark. The first figure is 17% in RPBE, 19% in BEEF-vdW and 19% in r²SCAN+rVV10."], "members": [{"member": "1.7 on each nm²", "rev-vdW-DF2": 2.48, "RPBE": 2.34, "BEEF-vdW": 2.36, "r²SCAN+rVV10": 2.6}, {"member": "5.2 on each nm²", "rev-vdW-DF2": 1.73, "RPBE": 1.6, "BEEF-vdW": 1.63, "r²SCAN+rVV10": 1.79}, {"member": "10.5 on each nm²", "note": "The state on the face isn't the lowest that was found. A structure with two guests bonded lies 0.41 eV lower, in rev-vdW-DF2 on the structures' mesh, and such structures weren't sought for themselves.", "rev-vdW-DF2": 1.65, "RPBE": 1.58, "BEEF-vdW": 1.57, "r²SCAN+rVV10": 1.74}], "agreement": {"margin": 0.05, "all methods": {"on_each_member's_sign": {"agree": 3, "disagree": 0}, "on_each_pair's_order": {"agree": 2, "disagree": 0, "too_close_to_tell": 1}}, "RPBE against rev-vdW-DF2": {"on_each_member's_sign": {"agree": 3, "disagree": 0}, "on_each_pair's_order": {"agree": 2, "disagree": 0, "too_close_to_tell": 1}, "mean_difference": -0.113, "mean_absolute_difference_as_percent_of_the_mean_size": 5.8, "mean_absolute_difference_in_changes_between_members_as_percent_of_their_mean_size": 8.4}, "BEEF-vdW against rev-vdW-DF2": {"on_each_member's_sign": {"agree": 3, "disagree": 0}, "on_each_pair's_order": {"agree": 3, "disagree": 0}, "mean_difference": -0.1, "mean_absolute_difference_as_percent_of_the_mean_size": 5.1, "mean_absolute_difference_in_changes_between_members_as_percent_of_their_mean_size": 4.8}, "r²SCAN+rVV10 against rev-vdW-DF2": {"on_each_member's_sign": {"agree": 3, "disagree": 0}, "on_each_pair's_order": {"agree": 2, "disagree": 0, "too_close_to_tell": 1}, "mean_difference": 0.09, "mean_absolute_difference_as_percent_of_the_mean_size": 4.6, "mean_absolute_difference_in_changes_between_members_as_percent_of_their_mean_size": 7.2}}}]}